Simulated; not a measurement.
{"formula": "BaYMgNbO6", "space_group": "P1", "property": "electric field gradients and quadrupole couplings", "method": {"name": "r²SCAN", "program": "dft", "known_error": "In our tests on 74 crystals, 83 quadrupole couplings of various elements lay typically 10% from the measured ones, and within 25% four times in five, though small ones can be far off."}, "notes": ["The gradients are for atoms at rest. Vzz is the tensor's principal value of largest size. A coupling is the size of eQVzz/h, for the isotope's tabulated quadrupole moment Q (Stone, IAEA, INDC(NDS)-0833, 2021). A site's number counts its element's sites in the structure's order.", "The remaining notes are on the crystal's structure and ground state.", "In a wide-gap oxide of Ti, V, Nb, Ta, Mo or W, the gap in r²SCAN is typically 0 to 15% below the measured edge of absorption, by our tests."], "caution": "Some of these results are doubtful; see the notes after them.", "values": {"sites": {"Ba": {"Vzz_1e21_V_per_m2": -10.2, "asymmetry": 0.22, "isotope": "137Ba", "quadrupole_coupling_size_MHz": 58.4, "highest_NQR_line_MHz": 29.4}, "Y": {"Vzz_1e21_V_per_m2": -4.59, "asymmetry": 0.51}, "Mg": {"Vzz_1e21_V_per_m2": -0.68, "asymmetry": 0.19, "isotope": "25Mg", "quadrupole_coupling_size_MHz": 3.28, "highest_NQR_line_MHz": 0.978}, "Nb": {"Vzz_1e21_V_per_m2": 1.88, "asymmetry": 0.62, "Vzz_axis": "at 73° to its shortest bond (to O)", "isotope": "93Nb", "quadrupole_coupling_size_MHz": 14.5, "highest_NQR_line_MHz": 2.34}, "O1": {"Vzz_1e21_V_per_m2": 2.34, "asymmetry": 0.96, "isotope": "17O", "quadrupole_coupling_size_MHz": 1.45, "highest_NQR_line_MHz": 0.386}, "O2": {"Vzz_1e21_V_per_m2": -2.05, "asymmetry": 0.79, "isotope": "17O", "quadrupole_coupling_size_MHz": 1.27, "highest_NQR_line_MHz": 0.347}, "O3": {"Vzz_1e21_V_per_m2": -1.77, "asymmetry": 0.7, "isotope": "17O", "quadrupole_coupling_size_MHz": 1.1, "highest_NQR_line_MHz": 0.305}, "O4": {"Vzz_1e21_V_per_m2": -1.68, "asymmetry": 0.66, "isotope": "17O", "quadrupole_coupling_size_MHz": 1.04, "highest_NQR_line_MHz": 0.291}, "O5": {"Vzz_1e21_V_per_m2": -1.36, "asymmetry": 0.78, "isotope": "17O", "quadrupole_coupling_size_MHz": 0.843, "highest_NQR_line_MHz": 0.231}, "O6": {"Vzz_1e21_V_per_m2": -2.54, "asymmetry": 0.81, "isotope": "17O", "quadrupole_coupling_size_MHz": 1.57, "highest_NQR_line_MHz": 0.429}}}, "structure": {"cell": {"a": 5.632, "b": 5.629, "c": 5.639, "alpha": 90.72, "beta": 118.94, "gamma": 119.8}, "sites": [["Ba", "1a", 0, 0, 0], ["Y", "1a", 0.003, 0.5294, 0.4745], ["Mg", "1a", 0.5039, 0.2551, 0.7528], ["Nb", "1a", 0.5042, 0.7502, 0.2547], ["O", "1a", 0.0132, 0.5259, 0.0676], ["O", "1a", 0.4436, 0.901, 0.9331], ["O", "1a", 0.4495, 0.5404, 0.5339], ["O", "1a", 0.5078, 0.4574, 0.0699], ["O", "1a", 0.6213, 0.1138, 0.4898], ["O", "1a", 0.9969, 0.9389, 0.4874]], "relaxed_in": "r²SCAN", "starting_structure": "a calculated one from the Alexandria database"}, "ground_state": {"method": "r²SCAN", "program": "dft", "energy_above_hull_meV_per_atom": 87, "magnetic_order": "none"}, "notes_on_the_results": {"notes": ["By Löwdin's projections, Nb's d orbitals hold 3.08 electrons, and dxy + dx²−y² − (dxz + dyz)/2 − dz² is +0.02, with z along the axis of Vzz. These counts move charge from anions to cations, so they compare only between sites with like neighbours, and to about 0.03 electron. A positive imbalance makes Vzz more positive, but uneven p orbitals, which aren't counted, often outweigh it.", "Where the asymmetry is near 1, Vzz's sign and axis say little."]}, "run_times": {"this_property": ["r²SCAN single point with electric field gradients (10 atoms, 7×7×7 k-mesh): 12 s on 16 vCPUs (AMD EPYC).", "r²SCAN single point (10 atoms, 7×7×7 k-mesh): 15 s on 16 vCPUs (AMD EPYC).", "Together these used 7.2 vCPU-minutes."]}}